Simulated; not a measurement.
{"formula": "CsAgSb2Cl8", "space_group": "P-1", "property": "relaxed structure and formation energy", "method": {"name": "r²SCAN+rVV10", "program": "dft"}, "notes": ["The values with spin–orbit coupling rest on a further run, with no atom moved. All the others leave it out.", "The hull is built from a list of measured and predicted phases of these elements, in the same method. Most of those were relaxed by a learned potential and then loosely by DFT, which in a few left the potential's cell as it was.", "In our tests the cohesive energies of 22 transition metals missed by 0.4 eV per atom on average, and a compound carries its elements' errors in proportion.", "A label such as Cl1 counts that element's sites, in the structure's order.", "The formation energy is relative to bcc Cs, fcc Ag, rhombohedral Sb and Cl₂ molecules.", "Our list of phases has no other structure of this formula, so none was compared.", "r²SCAN+rVV10 puts Cu's and Ag's filled d levels too high, so such a compound's gap is typically 1 to 2 eV too narrow, and can close."], "caution": "Some of these results are doubtful; see the notes after them.", "values": {"formation_energy_eV_per_atom": -1.234, "energy_above_hull_meV_per_atom": 36, "cohesive_energy_eV_per_atom": 2.9, "band_gap_eV": 2.22, "gap_is_direct": true, "least_direct_gap_eV": 2.22, "density_g_per_cm3": 3.65, "volume_Å3_per_atom": 29.11, "magnetic_order": "none", "formation_energy_with_spin_orbit_eV_per_atom": -1.228, "band_gap_with_spin_orbit_eV": 2.16, "least_direct_gap_with_spin_orbit_eV": 2.16, "dimensions_of_bonding": 3, "is_polar": false, "nearest_neighbours_Å": {"Sb–Cl": 2.37, "Ag–Cl": 2.43, "Cs–Cl": 3.55}, "neighbours": {"Cs": "12 Cl at 3.55 to 3.84 Å [CsCl₁₂ cuboctahedron]", "Ag": "4 Cl (2 at 2.43 and 2 at 3.11 Å, the nearest two 180° apart) [AgCl₄, flat, with angles of 88, 92 and 180°; 2 more Cl at 3.45 Å]", "Sb": "5 Cl (3 at 2.37 to 2.45 and 2 at 2.84 to 3.13 Å) [1 more Cl at 3.38 Å]", "Cl1": "1 Sb at 2.45 Å, 2 Ag at 3.11 and 3.45 Å and 1 Cs at 3.55 Å", "Cl2": "3 Sb (1 at 2.43, 1 at 3.13 and 1 at 3.38 Å) and 1 Cs at 3.55 Å", "Cl3": "1 Sb at 2.37 Å and 2 Cs at 3.81 and 3.84 Å", "Cl4": "1 Ag at 2.43 Å, 1 Sb at 2.84 Å (Ag–Cl–Sb 134°) and 2 Cs at 3.66 and 3.67 Å"}, "shortest_distances_of_other_pairs_Å": {"Sb–Sb": 3.98}, "lowest_mixture_of_other_formulas": [{"formula": "CsSb4Cl13", "space_group": "I-4", "share_of_atoms": 0.6, "formation_energy_eV_per_atom": -1.262, "structure_is_by_analogy": true}, {"formula": "Cs3Sb2Cl9", "space_group": "P-3m1", "share_of_atoms": 0.233, "formation_energy_eV_per_atom": -1.716, "structure_is_from": "the Materials Project"}, {"formula": "AgCl", "space_group": "Fm-3m", "share_of_atoms": 0.167, "formation_energy_eV_per_atom": -0.673, "structure_is_from": "the Materials Project"}], "energy_above_that_mixture_meV_per_atom": 36}, "structure": {"cell": {"a": 5.533, "b": 8.236, "c": 8.796, "alpha": 113.92, "beta": 85.81, "gamma": 107.31}, "sites": [["Cs", "1a", 0, 0, 0], ["Ag", "1f", 0.5, 0, 0.5], ["Sb", "2i", 0.2747, 0.496, 0.6864], ["Cl", "2i", 0.0983, 0.1895, 0.6955], ["Cl", "2i", 0.1452, 0.4637, 0.3036], ["Cl", "2i", 0.3455, 0.6548, 0.979], ["Cl", "2i", 0.4719, 0.862, 0.701]], "relaxed_in": "r²SCAN+rVV10", "before_relaxation": {"source": "a calculated one from the Alexandria database", "space_group": "P-1", "cell": {"a": 5.762, "b": 8.553, "c": 9.211, "alpha": 104.39, "beta": 90.68, "gamma": 107.83}, "sites": [["Cs", "1a", 0, 0, 0], ["Ag", "1f", 0.5, 0, 0.5], ["Sb", "2i", 0.2657, 0.5471, 0.7002], ["Cl", "2i", 0.0976, 0.2443, 0.6945], ["Cl", "2i", 0.1433, 0.422, 0.3212], ["Cl", "2i", 0.3207, 0.6456, 0.9688], ["Cl", "2i", 0.4568, 0.9092, 0.7271]]}}, "notes_on_the_results": {"notes": ["DFT reaches this structure both by itself and after a learned potential has taken the relaxation's first steps. No distortion of lower symmetry was looked for, except any that an order of spins or orbitals brings, so the crystal may be unstable against one.", "The crystal's relaxation moved far from the starting structure.", "Through its 4 Cl, Ag shares corners with 4 Sb. Through its 5 Cl, Sb shares corners with 2 Ag and 2 Sb (Sb–Cl–Sb 168°). That count leaves out Cs.", "No moments survive from a start with parallel spins.", "The band gap is direct, at the zone-boundary point k = (0.5, 0, −0.5). The conduction bands are as low at the zone-boundary point k = (0.5, −0.5, 0.5), to within 0.01 eV. Here k is in the reciprocal axes of the conventional cell."], "on_the_method": {"known_error": "On compounds with a large volume per atom in our tests, it missed measured formation enthalpies by 0.06 eV per atom and volumes by 1.7% on average. Its competing phases and elements may have used any of our builds. Put on one zero, their energies agreed within 0.13 meV per atom in nine of ten, but about one magnetic run in fifty ended in another state."}}, "run_times": {"relaxation_and_ground_state": ["The learned potential PET-MAD, first guess at the structure, which DFT may not use (12 atoms): 16 s on 4 vCPUs (AMD EPYC).", "r²SCAN+rVV10 single point, 3 runs (12 atoms): from 7 s (36 k-points, spin-polarised) to 12 s (140 k-points) on 16 vCPUs (Intel Xeon), summing to 27 s.", "r²SCAN+rVV10 single point (12 atoms, 24 k-points): 9 s on 4 vCPUs (Intel Xeon).", "r²SCAN+rVV10 relaxation, 4 runs (12 atoms): from 6 s (24 k-points, 2 steps) to 23 s (16 k-points, 11 steps) on 16 vCPUs (Intel Xeon), summing to 51 s.", "r²SCAN+rVV10 single point with band energies, 2 runs (12 atoms, 36 k-points): 9 s (bands at 114 k-points) and 12 s (bands at 38 k-points) on 16 vCPUs (Intel Xeon).", "r²SCAN+rVV10+SOC single point with band energies (12 atoms, 24 k-points, bands at 13 k-points): 17 s on 16 vCPUs (Intel Xeon).", "Together these used 33 vCPU-minutes."]}}